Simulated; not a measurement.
{"formula": "YAg2Zn5", "space_group": "Immm", "property": "orbital make-up of the electronic states", "method": {"name": "r²SCAN, with Löwdin's projections of the states", "program": "our DFT code", "known_error": "In our tests on 61 crystals, our DFT code and VASP agreed within 0.05 eV on a centre and 1 point on a share nine times in ten, but another choice of orbitals often changes a share by 10 to 60% of itself, and typically moves a centre by 0.1 eV, or by 0.3 for an early metal's d and 0.7 for a metal's p."}, "notes": ["Our DFT code projects the states on free atoms' orbitals, made orthogonal by Löwdin's method, and our own script averages over energy, so counts and shares are approximate.", "A shell's centre is the mean energy of the middle 80% of its filled states, over all its element's atoms, and its marks are the means around their 10% and 90% points. Its count includes its share of the bonds, so a formally empty shell has one too.", "In our tests against measurement (in arXiv:1505.05245 and arXiv:2007.11150), r²SCAN put the d states of Zn and Cd 1.6 to 3.2 eV too high.", "Energies are from the Fermi level, and states are counted down to −12 eV, or −17 for Y 4d and Zn 3d. A shell may have gaps between its marks, so its centre is a mean and needn't be a level. Weight in a distant band can pull a mark far out, and the centre too.", "Densities of states are of both spins, and are converged to about 5%, except beside narrow peaks and in dips. Those at the Fermi level are averaged over about 0.1 eV, so beside a steep edge they take in its tail.", "The d shell of Y is wide enough to take in part of the neighbours' states, so its weight in the filled states and at the Fermi level can be too high."], "caution": "Some of these results are doubtful; see the notes after them.", "structure": {"cell": {"a": 3.689, "b": 7.276, "c": 10.507}, "sites": [["Y", "2a", 0, 0, 0], ["Ag", "4j", 0.5, 0, 0.2464], ["Zn", "2d", 0.5, 0, 0.5], ["Zn", "8l", 0, 0.1933, 0.3748]], "relaxed_in": "r²SCAN", "starting_structure": "a calculated one from the Alexandria database"}, "values": {"filled_shells": {"Y 4d": {"electrons_per_atom": 2.5, "centre_eV": -2.0, "lower_mark_eV": -6.0, "upper_mark_eV": -0.3}, "Ag 4d": {"electrons_per_atom": 9.8, "centre_eV": -5.34, "lower_mark_eV": -6.7, "upper_mark_eV": -4.5}, "Zn 3d": {"electrons_per_atom": 10.0, "centre_eV": -7.54, "lower_mark_eV": -8.1, "upper_mark_eV": -6.9}}, "states_at_the_fermi_level_per_eV_per_atom": 0.36, "mean_states_per_eV_per_atom_in_ranges_from_the_fermi_level": {"−1.5 to 0 eV": 0.38, "−0.3 to 0 eV": 0.38, "0 to 0.3 eV": 0.33, "0 to 1.5 eV": 0.31}, "shares_at_the_fermi_level_percent": {"Y 4d": 32, "Ag 4d": 3, "Zn 3d": 1, "the rest": 63}, "states_at_the_fermi_level_per_eV_per_atom_of_its_element": {"Y 4d": 0.94, "Ag 4d": 0.043, "Zn 3d": 0.007}}, "ground_state": {"method": "r²SCAN", "program": "our DFT code", "energy_above_hull_meV_per_atom": 102, "magnetic_order": "none"}, "notes_on_the_results": {"notes": ["Within 1.5 eV of the Fermi level the density of states, per eV and atom and averaged over about 0.1 eV, is highest (0.42) at −0.95 eV. Within 1.5 eV of the Fermi level it is lowest (0.28) at +1.25 eV.", "The rest of the states lies in shells that aren't named, such as most elements' outer s, or in no orbital, as between the atoms. At the Fermi level it is so large that the named shells are a poor description. Most metals' empty p shells aren't projected on, so their neighbours' counts and shares take in part of that weight."]}, "run_times": {"this_property": ["Our DFT code, r²SCAN single point with density of states (8 atoms, 11×11×11 k-mesh, 20×20×20 k-mesh for the density of states): 68 s on 16 vCPUs (Intel Xeon)."]}}